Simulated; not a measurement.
{"fragment": "C6H6", "formula": "C6H6", "abbreviations": {"C6H6": "benzene, C6H6"}, "face": "C49-TiSi₂(021)", "about": "Part of a network of reactions for the thermal atomic layer deposition of TiSi2 on itself. The slab was cut from the crystal at rev-vdW-DF2's lattice (a = 3.537, b = 13.585, c = 3.572 Å), and is 8.6 Å thick, with its lowest 56% of atoms held and Si outermost. In rev-vdW-DF2 it had the lowest surface energy, by only 0.1%, of 34 endings of 9 low-index faces that aren't polar, each in its smallest cell, at chemical potentials midway between those of the film's equilibria with its two neighbouring solids. In rev-vdW-DF2's tests of this slab with Cl, CO and an adatom, a finer k-mesh than the energies' moved an energy of adsorption by up to 0.010 eV (0.7%), a wider cell (where the site was the same) by 0.01 eV (0.8%), and more held layers by 0.04 eV (3.3%), where the percentages are of those energies' mean size. By rev-vdW-DF2's static energies this ending would take up more Si even at the film's Si-poor limit, so a lone fragment here binds to a face that would probably be partly covered. The solid TiSi2 of a cycle's reactions is the usual form, against which this one's static energy is -0.015 eV an atom in rev-vdW-DF2. The film is taken to be this form of the crystal, though it may grow in another, or be amorphous.", "method": "Plane-wave PAW DFT. rev-vdW-DF2 made the structures and vibrations, from starts that learned potentials proposed, and r²SCAN+rVV10, optB88-vdW and RPBE are single points on those structures. optB88-vdW is close kin to rev-vdW-DF2, so their agreement shows little, and RPBE has no dispersion, so it binds large fragments too weakly. A star marks what is adsorbed. Each fragment is alone in its cell on a clean face, where a film that grows is crowded and rough. Energies are electronic, with no zero-point energy unless they say so. The slab is Ti30Si60, with its lowest 50 atoms held, in a cell of 1.36 nm² by 25 Å, with a dipole correction. Its k-mesh is 2×2 shifted for structures and 3×3 for energies, which are extrapolated from a Gaussian smearing of 0.2 eV. Each energy had a search for lower electronic states. rev-vdW-DF2's also tested for a magnet, and the other methods have spin only where it found one. Free molecules and solids were relaxed in rev-vdW-DF2 too, in cells and meshes of their own, and each method has one cutoff for them and the slab. Atoms count as bonded within 1.22 times the sum of their covalent radii plus 0.1 Å, and hollows of different stacking aren't told apart. Wavenumbers are with the slab held still, so by the reduced mass the stretch of a bond to one of its atoms is too low, by up to about half where that atom is much the lighter.", "search": "The learned potential PET-MAD relaxed 112 starts, which were made by docking it at random sites. It then tried 96 changes to the lowest. Another learned potential relaxed 144 more starts. DFT relaxed 5 of the proposed structures.", "known_errors": ["Against 9 binding energies of H, O and small molecules on Ru, Rh and Ir, derived from measurements, the mean absolute error was 0.33 eV (29% of the mean size) in rev-vdW-DF2, 0.49 (43%) in r²SCAN+rVV10, 0.33 (29%) in optB88-vdW and 0.29 (25%) in RPBE. In rev-vdW-DF2, all of them were too strong. RPBE's error is mostly that of NH₃ and two alkanes, which it binds too weakly or not at all. In rev-vdW-DF2, 7 differences between them of over 0.2 eV (0.61 on average) were 25% off, and 100% had the right sign. So rev-vdW-DF2 missed our pass mark (0.2 eV and 25%, with differences under 50% off and 85% right in sign). Trends between faces are barely tested. No measured case had a halogen, a precursor or a large ligand, or was on Mo or a compound.", "A random 75 early fragments were searched again, about three times as hard and from another seed. In rev-vdW-DF2 that found a state over 0.1 eV lower (3% of a mean formation energy) in 6 of them, by at most 0.8 eV. The larger ones among them had had about 50 to 65 starts on PET-MAD, where later ones have 112."], "first_starts_that_became_something_else_on_PET-MAD": {"cyclo[CCHCHCHCHCH]* + H*": 2, "[CH]1[CH][CH]2[CH][CH][CH]12*": 1}, "adsorption_energy_eV": {"reaction": "C6H6(g) → C6H6*", "rev-vdW-DF2": -0.49, "r²SCAN+rVV10": -0.51, "optB88-vdW": -0.58, "RPBE": 0.18, "range": "0.76 eV, 173% of their mean size (0.09 eV without RPBE)", "signs": "differ, but only by RPBE's"}, "formation_energy_eV": {"reaction": "6 CH4(g) → C6H6* + 9 H2(g)", "rev-vdW-DF2": 5.87, "r²SCAN+rVV10": 6.76, "optB88-vdW": 5.69, "RPBE": 7.18, "range": "1.49 eV, 23% of their mean size (1.07 eV without RPBE)", "signs": "agree"}, "desorption": {"about": "Whole, by detailed balance with an ideal gas, assuming that every collision sticks with no barrier, on 15 sites a nm². It may react sooner. The adsorbate's atoms vibrate harmonically on a rigid slab, with imaginary modes and those under 50 cm⁻¹ raised to that, which understates the entropy of what is loosely bound.", "°C": [200, 300, 400], "rev-vdW-DF2_zero_point_change_on_adsorbing_eV": 0.02, "free_energy_of_adsorption_at_10_Pa_eV": {"rev-vdW-DF2": [0.62, 0.84, 1.06], "r²SCAN+rVV10": [0.6, 0.82, 1.04], "optB88-vdW": [0.53, 0.75, 0.96]}, "log10_rate_constant_per_s": {"rev-vdW-DF2": [10.6, 11.3, 11.8], "r²SCAN+rVV10": [10.4, 11.1, 11.6], "optB88-vdW": [9.6, 10.5, 11.1], "range": [1.0, 0.8, 0.7]}, "unbound_at_this_structure_or_too_weakly_bound_for_a_rate_in": ["RPBE"]}, "in_rev-vdW-DF2": {"bonded": "no bond to the slab", "bonds_to_the_slab_Å": "none, and the nearest contact is 3.24 Å", "own_bonds_Å": {"C1–C3": 1.4, "C3–C5": 1.4, "C5–C7": 1.4, "C7–C9": 1.4, "C1–C11": 1.4, "C9–C11": 1.4}, "bader_charge_e": 0.03, "bader_charges_e": {"C1": -0.02, "C3": -0.03, "C5": -0.03, "C7": -0.02, "C9": -0.03, "C11": -0.03}, "work_function_eV": {"clean": 4.95, "with_it": 4.65}, "largest_move_of_a_slab_atom_Å": 0.01, "wavenumbers_cm-1": "27 30 39 77 83 100 393 395 600 600 677 696 836 845 956 957 984 987 998 1030 1034 1145 1162 1164 1337 1339 1464 1467 1575 1578 3067 3074 3078 3088 3091 3098", "poses_and_their_eV_above_it_on_the_structures_mesh": [["no bond to the slab", 0.0], ["no bond to the slab", 0.03]], "structure_Å": "C1 0.00 0.00 3.28; H2 -0.63 -0.88 3.38; C3 1.39 -0.14 3.20; H4 1.84 -1.13 3.26; C5 2.20 0.99 3.05; H6 3.28 0.88 2.98; C7 1.62 2.26 2.97; H8 2.25 3.14 2.84; C9 0.23 2.40 3.05; H10 -0.22 3.39 3.00; C11 -0.58 1.27 3.20; H12 -1.66 1.38 3.27"}, "run_times": ["a search for a fragment's poses with the learned potential PET-MAD (102 atoms): 823 s on 16 vCPUs (AMD EPYC).", "relaxations with a learned potential, and not DFT (102 atoms): 23 s on one shared H100.", "rev-vdW-DF2 relaxation of a slab, 6 runs (90 to 102 atoms): 52 to 1,196 s each on 16 vCPUs (Intel Xeon).", "rev-vdW-DF2 single point on a slab, with a search for lower electronic states, 3 runs (90 to 102 atoms): 31 to 588 s each on 16 vCPUs (AMD EPYC, Intel Xeon).", "r²SCAN+rVV10 single point on a slab, with a search for lower electronic states, 2 runs (90 to 102 atoms): 119 to 230 s each on 16 vCPUs (AMD EPYC).", "optB88-vdW single point on a slab, with a search for lower electronic states, 2 runs (90 to 102 atoms): 33 to 89 s each on 16 vCPUs (AMD EPYC, Intel Xeon).", "RPBE single point on a slab, with a search for lower electronic states, 2 runs (90 to 102 atoms): 44 to 84 s each on 16 vCPUs (AMD EPYC, Intel Xeon).", "rev-vdW-DF2 force constants of an adsorbate by finite differences in the DFT code, 2 runs (102 atoms): 458 to 687 s each on 16 vCPUs (AMD EPYC)."]}